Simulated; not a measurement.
{"formula": "BiCuTeO6", "space_group": "P4_2nm", "property": "electric field gradients and quadrupole couplings", "method": {"name": "r²SCAN+U (U = 3 eV on Cu)", "program": "dft", "known_error": "In our tests on 74 crystals, none a known magnet or with a U, 83 quadrupole couplings lay typically 10% from the measured ones, but small ones can be far off, and in four salts with nearly degenerate d orbitals Fe's Mössbauer splittings were mostly 1.6 to 3 times too large."}, "notes": ["The gradients are for atoms at rest. Vzz is the tensor's principal value of largest size. A coupling is the size of eQVzz/h, for the isotope's tabulated quadrupole moment Q (Stone, IAEA, INDC(NDS)-0833, 2021, and for Bi arXiv:2503.19488). A site's number counts its element's sites in the structure's order. The gradients are calculated with harder PAW data than usual, which can change the gradients at elements other than Bi by about a tenth.", "Spin–orbit coupling is left out, which can move the gradients at and beside Bi and Te. In our tests it moved some heavy elements' by next to nothing, and Bi's in Bi₂Se₃ by over half.", "The gradients are those of the magnetic state, whose order, uneven filling of the orbitals or slight distortion can give a site a gradient or an asymmetry that the structure's symmetry forbids. Where it makes a site's atoms differ, the largest is given. An NQR line leaves out the hyperfine field of that order, which would split it.", "The remaining notes are on the crystal's structure and ground state.", "r²SCAN+U can choose the wrong magnetic order, or give one to a crystal that really has none."], "caution": "Some of these results are doubtful; see the notes after them.", "structure": {"cell": {"a": 4.757, "c": 9.827}, "sites": [["Bi", "2a", 0, 0, 0], ["Cu", "2a", 0, 0, 0.3251], ["Te", "2a", 0, 0, 0.6665], ["O", "4c", 0.1795, 0.1795, 0.5109], ["O", "4c", 0.1984, 0.1984, 0.8143], ["O", "4c", 0.2146, 0.2146, 0.1703]], "relaxed_in": "r²SCAN+U (U = 3 eV on Cu)", "starting_structure": "a calculated one from the Alexandria database"}, "values": {"sites": {"Bi": {"Vzz_1e21_V_per_m2": 15.1, "asymmetry": 0.81, "Vzz_axis": "at right angles to c", "isotope": "209Bi", "quadrupole_coupling_size_MHz": 154, "highest_NQR_line_MHz": 24.2}, "Cu": {"Vzz_1e21_V_per_m2": 27.2, "asymmetry": 0.13, "isotope": "63Cu", "quadrupole_coupling_size_MHz": 145, "highest_NQR_line_MHz": 72.6}, "Te": {"Vzz_1e21_V_per_m2": 4.53, "asymmetry": 0.87}, "O1": {"Vzz_1e21_V_per_m2": -12.2, "asymmetry": 0.94, "isotope": "17O", "quadrupole_coupling_size_MHz": 7.53, "highest_NQR_line_MHz": 2.01}, "O2": {"Vzz_1e21_V_per_m2": -13.3, "asymmetry": 0.72, "isotope": "17O", "quadrupole_coupling_size_MHz": 8.25, "highest_NQR_line_MHz": 2.28}, "O3": {"Vzz_1e21_V_per_m2": 12.6, "asymmetry": 0.94, "isotope": "17O", "quadrupole_coupling_size_MHz": 7.77, "highest_NQR_line_MHz": 2.08}}}, "ground_state": {"method": "r²SCAN+U", "program": "dft", "energy_above_hull_meV_per_atom": 101, "magnetic_order": "antiferromagnetic"}, "notes_on_the_results": {"notes": ["By Löwdin's projections, Bi's p orbital along the axis of Vzz holds 0.51 electrons, and the two across it 0.53 each on average. These counts move charge from anions to cations, so they compare only between sites with like neighbours, and to about 0.03 electron. In our tests an imbalance of under 0.2 electron followed the gradient poorly.", "At Cu, Te, O1, O2 and O3, a coarser mesh of k-points may change the gradient by up to a quarter, or by 0.04 × 10²¹ V/m² where it is small.", "Where the asymmetry is near 1, Vzz's sign and axis say little.", "The remaining notes are on the crystal's structure and ground state.", "The electrons with a U may settle in several states, and this is the lowest that a search found in this cell.", "The crystal comes out as a metal with its U, which suits insulators: a U favours moments, and an order of charges or orbitals that would open a gap can be missed."]}, "run_times": {"this_property": ["r²SCAN+U single point with electric field gradients (36 atoms, 224 k-points, spin-polarised, 800 eV cutoff): 4.7 min on 32 vCPUs (Intel Xeon).", "r²SCAN+U single point with electric field gradients (36 atoms, 108 k-points, spin-polarised, 800 eV cutoff): 3.1 min on 16 vCPUs (AMD EPYC).", "r²SCAN+U single point (36 atoms, 192 k-points, spin-polarised): 5.4 min on 16 vCPUs (Intel Xeon).", "Together these used 4.8 vCPU-hours."]}}